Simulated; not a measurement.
{"formula": "KTl2NbO4", "space_group": "Pmn2_1", "property": "refractive index and optical absorption", "method": {"name": "r²SCAN+rVV10 by independent particles, moved to HSE06's gap, without excitons, local fields, phonons or spin–orbit coupling", "program": "dft", "known_error": "In our tests on 54 crystals with direct gaps over 1.2 eV, it missed the refractive index measured below the gap by 3% on average, while Abbe numbers were about a quarter too high, and absorption near the edge was often only half the measured."}, "notes": ["Local fields would lower the index and the absorption most for light polarised perpendicular to its layers. In our tests on four layered semiconductors, that index less the one within the layers was 0.2 to 0.6 too high, so a large birefringence may be half the real one, and a small one many times too small or of the wrong sign. If p, d or f levels of Tl form a band edge, spin–orbit coupling mixes them, which can brighten a weak or forbidden transition, though not one that parity forbids, and can shrink the spread between polarisations.", "The onsets share the error of HSE06's gap. In our tests on 25 oxides of early transition metals to which it gave 2 to 4 eV, HSE06 missed the measured gap, mostly an edge of absorption, by 0.4 eV on average, and was usually too wide.", "The remaining notes are on the crystal's structure and ground state.", "The gap in r²SCAN+rVV10 is typically 20 to 30% too narrow, by our tests.", "With spin–orbit coupling a gap in r²SCAN+rVV10 is usually too narrow, so it needn't be nearer the real one than the gap without."], "caution": "Some of these results are doubtful; see the notes after them.", "values": {"refractive_index_at_long_wavelengths": 2.04, "electronic_permittivity": 4.14, "refractive_index_at_589_nm": 2.12, "refractive_index_at_589_nm_by_polarisation": {"along a": 2.11, "along b": 2.09, "along c": 2.16}, "birefringence_at_long_wavelengths": 0.054, "birefringence_at_589_nm": 0.071, "abbe_number": 16, "onset_of_direct_absorption_at_1_per_μm_eV": 3.78, "onset_above_band_gap_eV": 0.83, "onset_of_direct_absorption_at_10_per_μm_eV": 3.98, "direct_absorption_at_589_nm_per_μm": 0, "efficiency_of_an_ideal_solar_cell_0.5_μm_thick_by_direct_absorption_percent": 0.5}, "structure": {"cell": {"a": 7.912, "b": 7.622, "c": 5.712}, "sites": [["K", "2a", 0, 0.1684, 0], ["Tl", "4b", 0.2601, 0.3392, 0.5018], ["Nb", "2a", 0, 0.8966, 0.4921], ["O", "2a", 0, 0.1418, 0.5216], ["O", "2a", 0, 0.8399, 0.174], ["O", "4b", 0.189, 0.8086, 0.6366]], "relaxed_in": "r²SCAN+rVV10", "starting_structure": "a calculated one from the Alexandria database"}, "ground_state": {"method": "r²SCAN+rVV10", "program": "dft", "energy_above_hull_meV_per_atom": 93, "magnetic_order": "none"}, "notes_on_the_results": {"notes": ["Every transition is moved up by 0.50 eV, which makes the least direct gap 2.99 eV, as in HSE06. The band gap in HSE06 is 2.95 eV, and without phonons nothing is absorbed between the two.", "The transition across r²SCAN+rVV10's least direct gap, at Γ, is forbidden or nearly so: its Kane energy 2|p|²/m is under 0.01 eV. The first transition at that point whose mean Kane energy is 1 eV or more lies 0.79 eV higher.", "Direct absorption that is under 1 per μm, but can still matter in a thick piece, begins at the least direct gap of 2.99 eV.", "Some polarisation reaches 1 per μm at 3.77 eV, and at 4.03 eV all of them do, a spread of 0.26 eV. By axis, it is first reached at 3.77 eV along a, 4.03 eV along b and 3.81 eV along c.", "Up to 10 eV, the mean ε₂, smoothed by 0.1 eV, has peaks of 5.4 at 5.2 eV, 4.7 at 6.2 eV, 5.3 at 7.0 eV and 4.6 at 8.3 eV.", "Sunlight (AM1.5G) offers 2.1 mA/cm² above the band gap of 2.95 eV, of which a film 500 nm thick on a mirror, with no reflection at its front, absorbs 0.2. With only the radiative loss of a perfect absorber with that gap, a film's efficiency would be 0.5%.", "Spin–orbit coupling, which is left out, narrows the least direct gap by 0.05 eV, and may move the onsets by as much."]}, "run_times": {"this_property": ["HSE06 single point with band energies (16 atoms, 36 k-points, bands at 5 k-points): 17 s on 16 vCPUs (AMD EPYC).", "r²SCAN+rVV10 single point with independent-particle optics (16 atoms, 48 k-points, 24-point k-mesh for the optics, 148 bands, k·p interpolation between the k-points): 1.9 min on 4 vCPUs (Intel Xeon).", "r²SCAN+rVV10 single point with independent-particle optics (16 atoms, 48 k-points, 1 k-point for the optics, 37 empty bands): 96 s on 4 vCPUs (Intel Xeon).", "Together these used 19 vCPU-minutes."]}}